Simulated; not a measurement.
{"series": "P on O's site in different crystals, at a charge of +1, as a scatterer of heat", "what_changes": "the host, in order of its own conductivity", "about": "These values are gathered from the members' own records, and the series may have further members that aren't given here. A pair of members is compared in the methods that have both. The methods disagree on it if two put it in opposite orders, each by more than any stated margin, and it's otherwise too close to tell if one is within that margin. Signs are counted likewise. A percentage is null where the mean size is within the margin. Agreement between methods doesn't show that they're right.", "quantities": [{"quantity": "the thermal resistivity that 1e20 defects per cm³ add at 300 K, in m K/kW", "methods_and_checks": ["Each value is from VASP's force constants in that method, our T-matrix for one defect, and phono3py's Boltzmann equation, with our own sum over the three lowest branches. HSE06 and PBEsol take part of their force constants from r²SCAN, so the three aren't independent. Scattering by free carriers is left out, and for dopants that give them the measured added resistivity is typically four times r²SCAN's. For other impurities r²SCAN's is typically off by a factor of 1.6, either way. Both missed our pass mark of 1.5. Defects nearly always lower the conductivity, so the tally of signs says little here."], "members": [{"member": "In2O3", "note": "In r²SCAN the guest has moved 1.0 Å off the site of the O that it replaces, so it isn't a plain substitution.", "r²SCAN": 26.4, "HSE06": 21.9, "PBEsol": 30.3}, {"member": "monoclinic HfO2", "note": "It's at 4e (0.4295, 0.1655, 0.6568). In r²SCAN the guest has moved 1.3 Å off the site of the O that it replaces, so it isn't a plain substitution, and is more like an interstitial beside a vacancy.", "r²SCAN": 22.0, "HSE06": 21.8, "PBEsol": 24.1}, {"member": "β-Ga2O3", "note": "It's at 4i (0.4963, 0, 0.7561). In r²SCAN the guest has moved 0.6 Å off the site of the O that it replaces, so it isn't a plain substitution.", "r²SCAN": 12.9, "HSE06": 13.2, "PBEsol": 14.1}, {"member": "ordered InGaZnO4", "note": "It's at 3a (0, 0, 0.0973). In r²SCAN the guest has moved 0.7 Å off the site of the O that it replaces, so it isn't a plain substitution.", "r²SCAN": 12.9, "HSE06": 14.1, "PBEsol": 14.0}], "agreement": {"all methods": {"on_each_member's_sign": {"agree": 4, "disagree": 0}, "on_each_pair's_order": {"agree": 5, "disagree": 1}}, "HSE06 against r²SCAN": {"on_each_member's_sign": {"agree": 4, "disagree": 0}, "on_each_pair's_order": {"agree": 5, "disagree": 0, "too_close_to_tell": 1}, "mean_difference": -0.8, "mean_absolute_difference_as_percent_of_the_mean_size": 8.4, "mean_absolute_difference_in_changes_between_members_as_percent_of_their_mean_size": 35.5}, "PBEsol against r²SCAN": {"on_each_member's_sign": {"agree": 4, "disagree": 0}, "on_each_pair's_order": {"agree": 5, "disagree": 0, "too_close_to_tell": 1}, "mean_difference": 2.08, "mean_absolute_difference_as_percent_of_the_mean_size": 11.2, "mean_absolute_difference_in_changes_between_members_as_percent_of_their_mean_size": 18.8}}}, {"quantity": "the fall in the conductivity, as a mean over directions, at 300 K with 1e20 defects per cm³, in per cent", "methods_and_checks": ["Each value is from VASP's force constants in that method, our T-matrix for one defect, and phono3py's Boltzmann equation, with our own sum over the three lowest branches. HSE06 and PBEsol take part of their force constants from r²SCAN, so the three aren't independent. Scattering by free carriers is left out, and for dopants that give them the measured added resistivity is typically four times r²SCAN's. For other impurities r²SCAN's is typically off by a factor of 1.6, either way. Both missed our pass mark of 1.5. Defects nearly always lower the conductivity, so the tally of signs says little here."], "members": [{"member": "In2O3", "note": "In r²SCAN the guest has moved 1.0 Å off the site of the O that it replaces, so it isn't a plain substitution.", "r²SCAN": 25.4, "HSE06": 21.2, "PBEsol": 27.0}, {"member": "monoclinic HfO2", "note": "It's at 4e (0.4295, 0.1655, 0.6568). In r²SCAN the guest has moved 1.3 Å off the site of the O that it replaces, so it isn't a plain substitution, and is more like an interstitial beside a vacancy.", "r²SCAN": 22.4, "HSE06": 22.1, "PBEsol": 24.2}, {"member": "β-Ga2O3", "note": "It's at 4i (0.4963, 0, 0.7561). In r²SCAN the guest has moved 0.6 Å off the site of the O that it replaces, so it isn't a plain substitution.", "r²SCAN": 19.8, "HSE06": 17.8, "PBEsol": 19.5}, {"member": "ordered InGaZnO4", "note": "It's at 3a (0, 0, 0.0973). In r²SCAN the guest has moved 0.7 Å off the site of the O that it replaces, so it isn't a plain substitution.", "r²SCAN": 24.1, "HSE06": 26.5, "PBEsol": 24.6}], "agreement": {"margin": 1.0, "all methods": {"on_each_member's_sign": {"agree": 4, "disagree": 0}, "on_each_pair's_order": {"agree": 3, "disagree": 1, "too_close_to_tell": 2}}, "HSE06 against r²SCAN": {"on_each_member's_sign": {"agree": 4, "disagree": 0}, "on_each_pair's_order": {"agree": 4, "disagree": 1, "too_close_to_tell": 1}, "mean_difference": -1.02, "mean_absolute_difference_as_percent_of_the_mean_size": 9.7, "mean_absolute_difference_in_changes_between_members_as_percent_of_their_mean_size": 116.2}, "PBEsol against r²SCAN": {"on_each_member's_sign": {"agree": 4, "disagree": 0}, "on_each_pair's_order": {"agree": 5, "disagree": 0, "too_close_to_tell": 1}, "mean_difference": 0.9, "mean_absolute_difference_as_percent_of_the_mean_size": 4.6, "mean_absolute_difference_in_changes_between_members_as_percent_of_their_mean_size": 40.0}}}, {"quantity": "the guest's mean stiffness against being moved alone, as a change in per cent from that of the atom that it replaces", "methods_and_checks": ["Each value is from VASP's force constants in that method, our T-matrix for one defect, and phono3py's Boltzmann equation, with our own sum over the three lowest branches. HSE06 and PBEsol take part of their force constants from r²SCAN, so the three aren't independent. Scattering by free carriers is left out, and for dopants that give them the measured added resistivity is typically four times r²SCAN's. For other impurities r²SCAN's is typically off by a factor of 1.6, either way. Both missed our pass mark of 1.5."], "members": [{"member": "In2O3", "note": "In r²SCAN the guest has moved 1.0 Å off the site of the O that it replaces, so it isn't a plain substitution.", "r²SCAN": 58.0, "HSE06": 64.0, "PBEsol": 57.0}, {"member": "monoclinic HfO2", "note": "It's at 4e (0.4295, 0.1655, 0.6568). In r²SCAN the guest has moved 1.3 Å off the site of the O that it replaces, so it isn't a plain substitution, and is more like an interstitial beside a vacancy.", "r²SCAN": 11.0, "HSE06": 13.0, "PBEsol": 7.0}, {"member": "β-Ga2O3", "note": "It's at 4i (0.4963, 0, 0.7561). In r²SCAN the guest has moved 0.6 Å off the site of the O that it replaces, so it isn't a plain substitution.", "r²SCAN": 36.0, "HSE06": 41.0, "PBEsol": 38.0}, {"member": "ordered InGaZnO4", "note": "It's at 3a (0, 0, 0.0973). In r²SCAN the guest has moved 0.7 Å off the site of the O that it replaces, so it isn't a plain substitution.", "r²SCAN": 63.0, "HSE06": 70.0, "PBEsol": 65.0}], "agreement": {"margin": 2.0, "all methods": {"on_each_member's_sign": {"agree": 4, "disagree": 0}, "on_each_pair's_order": {"agree": 6, "disagree": 0}}, "HSE06 against r²SCAN": {"on_each_member's_sign": {"agree": 4, "disagree": 0}, "on_each_pair's_order": {"agree": 6, "disagree": 0}, "mean_difference": 5.0, "mean_absolute_difference_as_percent_of_the_mean_size": 11.9, "mean_absolute_difference_in_changes_between_members_as_percent_of_their_mean_size": 9.0}, "PBEsol against r²SCAN": {"on_each_member's_sign": {"agree": 4, "disagree": 0}, "on_each_pair's_order": {"agree": 6, "disagree": 0}, "mean_difference": -0.25, "mean_absolute_difference_as_percent_of_the_mean_size": 5.4, "mean_absolute_difference_in_changes_between_members_as_percent_of_their_mean_size": 11.8}}}]}